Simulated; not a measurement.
{"formula": "FeSn(BO3)2", "space_group": "P-1", "property": "dielectric response", "method": {"name": "r²SCAN+U (U = 2.5 eV on Fe) finite displacements for the vibrations and the Born charges, by forces and Berry phases, and HSE06 perturbation theory for the electronic permittivity, at 0 K, in its magnetic order", "program": "dft", "known_error": "In our tests of this method on magnetic insulators in which HSE06 gave a value, most of them with a U, the electronic permittivity was typically 5% from the measured one (12 crystals, whose mean errors reached 10%), and the static one typically 7% (15, many measured at room temperature, whose mean errors reached 21%)."}, "notes": ["Perturbation theory here doesn't take r²SCAN with spin, so the electronic permittivity is HSE06's, on the same structure.", "The indices and the reflectance, at normal incidence, hold well below the gap and above the vibrations, and the polarisability is by Clausius and Mossotti's relation. A single permittivity is a mean over directions, and the single index and the reflectance follow from the mean electronic permittivity. The principal indices are listed lowest first, and the birefringence is their spread.", "Tensors have x along a and y in the plane of a and b, and a Born tensor is that of the atom at its site's listed position, with a row for each direction of the field. An element's sites are numbered in the structure's order.", "The listed frequencies are harmonic, at Γ and transverse, with each degenerate set given once. Stability away from Γ wasn't calculated.", "The values leave out spin–orbit coupling.", "The remaining notes are on the crystal's structure and ground state.", "The crystal's structure is within 0.1 Å of space group R-3.", "In our tests on oxides, the gap in r²SCAN with a U missed measured ones by 0.5 eV on average, and was about as often too wide as too narrow.", "r²SCAN+U can choose the wrong magnetic order, or give one to a crystal that really has none.", "With a U, an order of the d orbitals can distort a crystal far more than it really does."], "values": {"static_permittivity": 8.48, "electronic_permittivity": 3.37, "ionic_permittivity": 5.11, "refractive_index": 1.84, "principal_refractive_indices": [1.761, 1.869, 1.874], "birefringence": 0.113, "reflectance_below_the_gap": 0.087, "electronic_polarisability_Å3_per_formula_unit": 10.4, "static_permittivity_tensor": [[8.82, -0.05, -0.26], [-0.05, 8.73, -0.11], [-0.26, -0.11, 7.89]], "electronic_permittivity_tensor": [[3.51, 0, 0], [0, 3.49, 0.01], [0, 0.01, 3.1]], "born_charges_e": [{"site": "Fe", "mean": 2.45, "tensor": [[2.42, -0.02, -0.08], [-0.01, 2.31, -0.06], [-0.08, -0.05, 2.61]]}, {"site": "Sn", "mean": 4.21, "tensor": [[4.34, 0.17, -0.02], [-0.19, 4.36, 0.01], [0, 0.01, 3.94]]}, {"site": "B", "mean": 2.24, "tensor": [[2.95, -0.26, -0.01], [0.27, 2.92, 0], [-0.01, -0.01, 0.83]]}, {"site": "O1", "mean": -1.87, "tensor": [[-1.79, -0.31, 0.3], [-0.42, -2.44, -0.25], [0.25, -0.22, -1.38]]}, {"site": "O2", "mean": -1.86, "tensor": [[-2.63, -0.05, 0.09], [-0.15, -1.59, 0.38], [0.1, 0.31, -1.36]]}, {"site": "O3", "mean": -1.83, "tensor": [[-1.9, 0.55, -0.33], [0.41, -2.23, -0.11], [-0.29, -0.06, -1.37]]}], "infrared_active_frequencies_cm-1": [185, 188, 215, 235, 238, 269, 370, 376, 431, 671, 673, 712, 950, 1236, 1246], "permittivity_that_each_adds": [0.32, 0.25, 1.11, 0.59, 0.58, 0.05, 0.56, 0.58, 0.16, 0.05, 0.05, 0.19, 0.0, 0.3, 0.3], "other_optical_frequencies_cm-1": [233, 250, 325, 353, 390, 476, 637, 650, 738, 942, 1222, 1243], "highest_polar_longitudinal_frequency_cm-1": 1407}, "structure": {"cell": {"a": 4.731, "b": 4.749, "c": 5.739, "alpha": 90.47, "beta": 113.99, "gamma": 119.7}, "sites": [["Fe", "1a", 0, 0, 0], ["Sn", "1g", 0, 0.5, 0.5], ["B", "2i", 0.4921, 0.2462, 0.7396], ["O", "2i", 0.2072, 0.9544, 0.742], ["O", "2i", 0.2133, 0.7464, 0.2599], ["O", "2i", 0.4835, 0.5314, 0.7401]], "relaxed_in": "r²SCAN+U (U = 2.5 eV on Fe)", "starting_structure": "a calculated one, made by putting other elements into a structure from the Materials Project or the Crystallography Open Database and relaxing it with the learned potential PET-OMat"}, "ground_state": {"method": "r²SCAN+U", "program": "dft", "energy_above_hull_meV_per_atom": 0, "magnetic_order": "antiferromagnetic"}, "notes_on_the_results": {"notes": ["Of the 5.11 that the ions add to the mean permittivity, 1.11 comes from the vibration at 215 cm⁻¹ (kinetic energy 49% Fe and 45% O), 0.59 from that at 235 cm⁻¹ (61% O, 26% Fe and 13% Sn) and 0.58 from that at 238 cm⁻¹ (61% O, 22% Fe and 16% Sn). The lowest vibration that adds 0.1 or more is at 185 cm⁻¹ (50% Fe, 27% O and 22% Sn), and adds 0.32. The polar vibrations' mean frequency, weighted by what each adds and taken over inverse squares, is 266 cm⁻¹.", "The lowest optical vibration's kinetic energy is 50% Fe, 27% O and 22% Sn, and the highest one's 74% B and 26% O.", "The structure's symmetry forbids piezoelectricity.", "For comparison, the crystal was relaxed again and calculated wholly in PBEsol, with a U of 3.5 eV on Fe. Its volume there is 0.2% smaller. Its gap on the k-mesh is then 2.17 eV. That gives a mean electronic permittivity of 3.84 and a static one of 9.35, with the lowest vibration at 178 cm⁻¹. That relaxation, and any run in PBEsol with phonons or Berry phases, count in this record's times, but not in its values.", "The remaining notes are on the crystal's structure and ground state.", "The crystal's relaxation began in space group R-3 with 10 atoms in the primitive cell, and didn't keep that symmetry."]}, "run_times": {"this_property": ["r²SCAN+U finite-difference Γ-point phonons with their ground state (20 atoms, 72 k-points, spin-polarised): 8.0 min on 16 vCPUs (AMD EPYC).", "r²SCAN+U single point with Berry-phase polarisation, 31 runs (20 atoms, 120 k-points, spin-polarised): 17 to 62 s each on 16 vCPUs (AMD EPYC), summing to 20 min.", "HSE06 single point (20 atoms, 24 k-points, spin-polarised): 7.2 min on 16 vCPUs (AMD EPYC).", "HSE06 DFPT permittivity and Born charges with their ground state (20 atoms, 24 k-points, further k-points of its own for the field's response, spin-polarised): 6.2 min on 16 vCPUs (AMD EPYC).", "PBEsol+U single point, 5 runs (20 atoms, spin-polarised): from 6 s (32 k-points, light settings) to 67 s (200 k-points) on 4 vCPUs, summing to 2.2 min.", "PBEsol+U search for the lowest filling of the orbitals, 2 runs (20 atoms, 18 k-points, spin-polarised, light settings): 9 to 23 s each on 4 vCPUs.", "PBEsol+U relaxation (20 atoms, 48 k-points, spin-polarised, 6 steps): 38 s on 4 vCPUs (Intel Xeon Platinum 8488C).", "PBEsol+U single point with band energies (20 atoms, 200 k-points, bands at 186 k-points, spin-polarised): 24 s on 16 vCPUs (Intel Xeon).", "PBEsol+U single point with band energies (20 atoms, 200 k-points, bands at 14 k-points, spin-polarised): 27 s on 4 vCPUs (AMD EPYC 9R45).", "PBEsol+U DFPT Γ-point phonons, permittivity and Born charges with their ground state (20 atoms, 72 k-points, 288-point k-mesh for the field's response in a reduced basis, spin-polarised): 36 min on 16 vCPUs (AMD EPYC).", "Together these used 21 vCPU-hours."]}}